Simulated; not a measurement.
{"formula": "Rb2Ba2IrO6", "space_group": "C2/m", "property": "band gap", "method": {"name": "HSE06, without phonons or spin–orbit coupling", "program": "our DFT code", "known_error": "In our one test on a magnet of a 4d or 5d metal HSE06's gap was about 2 eV wider than the measured one, and in 44 magnetic insulators of 3d metals it missed by 0.7 eV on average."}, "notes": ["Whether the gap is direct is judged in the zone of the magnetic cell, which is twice as large as the crystal's primitive cell and folds its bands.", "Spin–orbit coupling, which is left out, may change this gap.", "The remaining notes are on the crystal's structure and ground state.", "The magnetic orders were compared without spin–orbit coupling, which is strong on Ir, and can change which is lowest.", "r²SCAN can choose the wrong magnetic order, or give one to a crystal that really has none."], "values": {"band_gap_eV": 2.23, "gap_type": "direct", "least_direct_gap_eV": 2.23, "band_gap_with_spin_orbit_eV": null}, "structure": {"cell": {"a": 6.472, "b": 10.736, "c": 6.751, "beta": 104.88}, "sites": [["Rb", "4g", 0, 0.1589, 0], ["Ba", "4h", 0, 0.3386, 0.5], ["Ir", "2c", 0, 0, 0.5], ["O", "4i", 0.1954, 0, 0.3202], ["O", "8j", 0.1744, 0.1309, 0.6658]], "relaxed_in": "r²SCAN", "starting_structure": "a calculated one from the Alexandria database"}, "ground_state": {"method": "r²SCAN", "program": "our DFT code", "energy_above_hull_meV_per_atom": 56, "band_gap_eV": 1.07, "band_gap_with_spin_orbit_eV": 0.83, "magnetic_order": "antiferromagnetic"}, "repeats": [{"of": "relaxation and ground state", "report": ["Where the record gives no value, any figure that this repeat has for it isn't a value either.", "VASP relaxed Rb₂Ba₂IrO₆ again in r²SCAN, from our DFT code's structure but with its own starting spins, with VASP's own PAW files and energies of the elements. Our DFT code's values are in brackets.", "It has space group C2/m, with a = 6.473 Å (6.472 Å), b = 10.737 Å (10.736 Å), c = 6.753 Å (6.751 Å), β = 104.87° (104.88°), and no atom shifted by more than 0.002 Å within the cell.", "Formation energy: −1.817 eV per atom (−1.809).", "Volume: 20.62 Å³ per atom (20.61).", "Gap in HSE06: 2.22 eV (2.23).", "Gap in r²SCAN: 1.06 eV (1.07).", "Net moment: 0.00 μB per formula unit (0.00).", "Largest site moment: 1.20 μB (1.19).", "Magnetism: antiferromagnetic, with no net moment. Spins are opposed in all of the Ir–Ir pairs at 6.27 Å and in none at 6.47 Å. The moments within atomic spheres, whose radii are about 0.4 of each atom's shortest bond and so grow with it, are Ir ±1.20, O1 ±0.17, O2 ±0.19 μB. With these spins parallel, the net moment is 3.00 μB per formula unit, which counts the spin outside the spheres too.", "This is the lowest state found from seven collinear starts. On the structure relaxed from parallel spins, rougher runs with fewer k-points give the states these energies in meV per Ir, by the share of Ir–Ir pairs that are opposed: this order (all at 6.27 Å and all at 6.75 Å), −11.7; half at 6.27 Å and none at 6.75 Å, −8.4; half at 6.27 Å and all at 6.75 Å, −8.1; all at 6.27 Å and none at 6.75 Å, −5.9; parallel, 0. With the full k-points, and relaxed only where that promised a gain, this state lies 9.9 meV per Ir below parallel spins. Relaxing this order promised next to no gain, so its structure is the one to which the parallel start relaxed. The list leaves out further states, from −3.4 up."], "run_times": {"this_calculation": ["The learned potential PET-OMat, finite-difference Hessian to precondition DFT's relaxation (11 atoms): 11 s on 4 vCPUs (AMD EPYC)."]}}], "notes_on_the_results": {"notes": ["HSE06 with spin–orbit coupling isn't set up here for magnets. The change that the coupling makes in r²SCAN would leave a gap of 1.98 eV, but what it does to this partly filled shell there needn't hold in HSE06."]}, "run_times": {"this_property": ["Our DFT code, HSE06 single point with band energies (22 atoms, 18 k-points, bands at 6 k-points, spin-polarised): 2.2 min on 16 vCPUs (Intel Xeon)."]}}